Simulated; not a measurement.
{"formula": "LaCu(SO4)2", "space_group": "P-3m1", "property": "Bader charges", "method": {"name": "r²SCAN, with Bader's analysis of the density", "program": "our DFT code", "known_error": "In our tests on over 100 crystals, our DFT code's and VASP's mean charges of an element differed by 0.01 e in the median, and by about 0.3 e at most, in perchlorates, where our DFT code's match a calculation with all the electrons."}, "notes": ["A Bader charge is not an oxidation state: in a salt it's usually smaller, and in an alloy it also counts how the atoms share the space.", "Our own script averages the atoms' charges, and gives any maximum of the density on a bond between two like atoms of a non-metal or metalloid to those atoms.", "The remaining notes are on the crystal's structure and ground state.", "r²SCAN binds monovalent Cu in oxides too weakly against divalent Cu and the metal, by about 0.1 eV for each Cu atom in our test against measurement. So it makes Cu₂O unstable against CuO and Cu, though the real one is stable.", "r²SCAN puts Cu's and Ag's filled d levels too high, so such a compound's gap is typically 0.8 to 1.5 eV too narrow, and can close."], "structure": {"cell": {"a": 5.161, "c": 7.092}, "sites": [["La", "1a", 0, 0, 0], ["Cu", "1b", 0, 0, 0.5], ["S", "2d", "1/3", "2/3", 0.2153], ["O", "2d", "1/3", "2/3", 0.0038], ["O", "6i", 0.1763, 0.8237, 0.2798]], "relaxed_in": "r²SCAN", "starting_structure": "a calculated one from the Alexandria database"}, "values": {"mean_charges_e": {"La": 2.32, "Cu": 0.89, "S": 4.06, "O": -1.42}, "mean_basin_volumes_Å3": {"La": 18.1, "Cu": 12.9, "S": 3.5, "O": 14.9}}, "ground_state": {"method": "r²SCAN", "program": "our DFT code", "energy_above_hull_meV_per_atom": 87, "magnetic_order": "none"}, "notes_on_the_results": {"notes": ["The basins leave out 4% of the cell, where the density is under 0.001 electrons per bohr³."]}, "run_times": {"this_property": ["Our DFT code, r²SCAN single point with Bader charges (12 atoms, 288 k-points): 18 s on 4 vCPUs (AMD EPYC)."]}}